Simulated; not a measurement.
{"formula": "AlBO3", "space_group": "R-3c", "property": "Seebeck coefficient against doping and temperature", "of": {"carriers": "holes"}, "method": {"name": "Boltzmann equation at a constant relaxation time, on r²SCAN's bands with spin–orbit coupling", "program": "The DFT code and BoltzTraP2 26.3.1"}, "notes": ["BoltzTraP2 interpolated the bands from 194 k-points that symmetry leaves distinct, and misses further points near the edges by about 1 meV.", "Each mass is that of one parabolic band with as many holes and the same conductivity or Seebeck coefficient.", "The values without an axis are for grains of all orientations side by side.", "While one sign of carrier conducts, the coefficient depends on how the relaxation time changes with energy, and not on its length. The second set of values has scattering in proportion to the density of states, which in doped crystals missed measurements by more, nearly always falling short, and sometimes had the wrong sign.", "Doping only moves the Fermi level in the static crystal's bands, which is crude at 10²¹ per cm³. Phonon drag and polarons are left out, and whether the crystal can be so doped or so heated isn't calculated.", "The remaining notes are on the crystal's structure and ground state.", "The gap in r²SCAN is typically 20 to 30% too narrow, by our tests."], "caution": "Some of these results are doubtful; see the notes after them.", "structure": {"cell": {"a": 4.465, "c": 13.753}, "sites": [["Al", "6b", 0, 0, 0], ["B", "6a", 0, 0, 0.25], ["O", "18e", 0.3085, 0, 0.25]], "relaxed_in": "r²SCAN", "starting_structure": "a measured one from the Crystallography Open Database"}, "values": {"net_doping_per_cm3": [1e+18, 1e+19, 1e+20, 1e+21], "seebeck_coefficient_microvolt_per_K": {"300 K": [664, 466, 272, 108], "600 K": [770, 572, 375, 194], "900 K": [837, 639, 442, 252]}, "seebeck_coefficient_with_scattering_by_density_of_states_microvolt_per_K": {"300 K": [596, 399, 212, 60], "600 K": [692, 494, 298, 116], "900 K": [753, 555, 358, 169]}, "seebeck_coefficient_by_axis_microvolt_per_K": {"a": {"300 K": [661, 463, 269, 103], "600 K": [760, 562, 365, 182], "900 K": [824, 625, 428, 238]}, "c": {"300 K": [670, 472, 279, 120], "600 K": [793, 595, 399, 220], "900 K": [863, 665, 468, 277]}}, "conductivity_over_relaxation_time_1e18_per_ohm_m_s": {"300 K": [0.014, 0.14, 1.4, 14], "600 K": [0.013, 0.13, 1.3, 12], "900 K": [0.011, 0.11, 1.1, 10]}, "conductivity_over_relaxation_time_by_axis_1e18_per_ohm_m_s": {"a": {"300 K": [0.016, 0.16, 1.6, 15], "600 K": [0.013, 0.13, 1.3, 12], "900 K": [0.011, 0.11, 1.0, 9.8]}, "c": {"300 K": [0.012, 0.12, 1.2, 12], "600 K": [0.012, 0.12, 1.2, 12], "900 K": [0.011, 0.11, 1.1, 11]}}, "fermi_level_below_the_valence_band_top_eV": {"300 K": [-0.13, -0.07, 0.0, 0.09], "600 K": [-0.32, -0.2, -0.08, 0.06], "900 K": [-0.55, -0.37, -0.19, 0.0]}, "conductivity_mass_in_electron_masses": {"300 K": [2.0, 2.0, 2.0, 2.1], "600 K": [2.2, 2.2, 2.2, 2.4], "900 K": [2.6, 2.6, 2.7, 2.8]}, "seebeck_mass_in_electron_masses": {"300 K": [3.7, 3.7, 3.8, 3.9], "600 K": [4.3, 4.3, 4.3, 4.6], "900 K": [4.8, 4.8, 4.8, 5.0]}, "highest_power_factor_over_relaxation_time_1e10_W_per_m_K2_s": {"300 K": 16, "600 K": 45, "900 K": 64}, "doping_at_that_power_factor_per_cm3": {"300 K": 7e+20, "600 K": 1e+21, "900 K": 1e+21}, "seebeck_coefficient_at_that_power_factor_microvolt_per_K": {"300 K": 125, "600 K": 194, "900 K": 252}, "gap_of_these_bands_eV": 6.84}, "ground_state": {"method": "r²SCAN", "program": "dft", "energy_above_hull_meV_per_atom": 2, "magnetic_order": "none"}, "notes_on_the_results": {"notes": ["The bands have a gap of 6.84 eV, against a gap of 6.85 eV without spin–orbit coupling.", "Within 0.3 eV of their top, the valence bands have maxima at Γ (one valley, shared by 2 bands) and at a point near k = (0.3, 0.29, 0.01) (6 valleys, 0.23 eV lower). Here k is in the reciprocal axes of the conventional cell. Valleys with a barrier of under 15 meV between them count as one.", "The highest power factor is sought among the dopings of 10¹⁷ to 10²¹ per cm³ that give the coefficient the carriers' own sign, and leave the Fermi level within 0.5 eV of the gap. At 600 and 900 K it is still rising at one of those limits."], "on_the_method": {"known_error": "In our only tests with gaps over 1 eV in r²SCAN, on three oxides and TiCoSb, whose gaps reach 2.2 eV, it fell short of all 14 measured coefficients, typically by a third."}}, "run_times": {"this_property": ["r²SCAN+SOC single point with band energies, 2 runs (10 atoms, 100 k-points): 7 s (bands at 72 k-points) and 9 s (bands at 130 k-points) on 16 vCPUs (AMD EPYC).", "r²SCAN+SOC single point with band energies (10 atoms, 100 k-points, bands at 20 k-points): 9 s on 4 vCPUs (AMD EPYC).", "BoltzTraP2, band interpolation and Boltzmann transport (10 atoms, 7 bands, 194 irreducible k-points): 7 s on 4 vCPUs (AMD EPYC).", "BoltzTraP2, band interpolation and search for valleys (10 atoms, 7 bands, 194 irreducible k-points): 3 s on 4 vCPUs (AMD EPYC).", "Together these used 5.5 vCPU-minutes."]}}